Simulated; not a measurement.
{"reaction": "[Sn(NH₃)(H₂O)₄]²⁺ + NH₃ ⇌ [Sn(NH₃)₂(H₂O)₂]²⁺ + 2 H₂O", "what": "Binding of NH₃, to give Sn(II) with 2 × ammonia, at a net charge of +2", "ligand": {"name": "ammonia", "as_a_neutral_molecule": "NH₃", "SMILES_without_its_movable_protons,_and_with_its_donors_numbered": "[NH3:1]"}, "about": "An equilibrium in water at 25 °C and infinite dilution, of the sort that decides what wet etches, cleans and polishes dissolve and keep in solution. A complex here has one central atom, and is given in its lowest form found, with whatever number of bound waters that has. Ions and ligands are crossed to fill series, so many of these species would really precipitate, polymerise or react further, or form too slowly to be seen, and none of that is considered.", "series": ["Binding of NH₃, to give M(II) with 2 × ammonia, at a net charge of +2", "Binding of L, with a charge of 0, to give Sn(II) with 2 × L, at a net charge of +2", "Binding of NH₃, to give Sn(II) with n × ammonia, at a net charge of +2"], "method": {"solvent": "There are two models of the water, both inside a continuum. The fuller one gives each solute 12 explicit outer waters, beyond any that are bound to its centre. The other has no outer waters. The continuum has no hydrogen bonds, and hydrates small or highly charged ions too weakly, so without outer waters a reaction that neutralises charge is often too favourable by many powers of ten.", "structures": "The learned potential OrbMol-v2, with a cheap continuum and corrections from DFT, searched the number of bound waters, the donors, the protons' places, the shape and the conformation. The lowest forms were then relaxed in B3LYP-D4 by PySCF, in C-PCM water with SMD's radii, with def2-SVP on H to F, def2-TZVP on heavier atoms (less the main groups' f functions), and diffuse functions on N, chalcogens and halogens. They were ranked by their free energy in ωB97M-V, the main method, less 8 kJ/mol for each bound water, which is our estimate of its gain from outer waters. The lowest was given outer waters, as were any close second and any likely form with one or two more bound waters, which may last only among outer ones. The lowest of those was then taken, by that method and the potential's vibrations, or by DFT's own where those were in doubt. It's used in every method. The model with no outer waters uses the form from which that cluster was begun, which needn't be its own lowest. Except under its clusters, a species is described below as it is with no outer waters.", "outer_waters": "The learned potential searched about 250 arrangements of the outer waters on that form, and B3LYP-D4 relaxed the whole of the likeliest cluster in which the solute keeps its protons and ligands. Its vibrations are from one-sided differences of DFT's forces, less the potential's estimate of their anharmonic error. A solute X has the chemical potential of X(H₂O)₁₂, less that of (H₂O)₁₂ at a twelfth of the liquid's concentration. One minimum so stands for the liquid's many arrangements. Bound waters may come off as it relaxes, which leaves more than 12 outer ones, and those further ones are subtracted at water's own chemical potential. The solute's conformation isn't searched again among the waters, so it may keep an inner hydrogen bond that they would really open. A free ligand, or an ion with only water's ligands, usually has the mean of two or three independent searches. Any CCSD(T) value with outer waters is ωB97M-V's, plus what CCSD(T) changes in the reaction without them, in which each proton is for this counted as H₃O⁺ less H₂O. There is none if a species has another form among the waters.", "free_energies": "All methods share the terms for nuclear motion: a rigid rotor with B3LYP-D4's unscaled harmonic vibrations, from differences of its forces, with Grimme's free-rotor entropy for modes under about 100 cm⁻¹. Small imaginary wavenumbers, which waters' nearly free turns often give, count as real. The terms include the spin's multiplicity and the symmetry number, which for a complex and its clusters is that of its donors on the nearest ideal polyhedron, halved if it's chiral and its ligand isn't. A linear complex has the whole molecule's, if that is larger. Other forms, conformers and orbital degeneracy aren't counted. Solutes are at 1 mol/L, and water is the pure liquid.", "energies": "Final energies are single points by PySCF, in the def2-TZVPD basis with density fitting, in SMD's continuum of water at 25 °C, with SMD18's radii for Br and I and at least 2 Å for each metal. Elements past Kr have def2's scalar-relativistic core potentials, and there is no other relativity, no spin–orbit coupling and no counterpoise correction. The second continuum is C-PCM, with 1.2 times the van der Waals radii (1.32 Å for H, and at least 2.4 Å for metals) and no surface tensions. The values in a vacuum are on the same structures. There most ions with two or more negative charges don't bind their last electrons, which only the basis holds in. CCSD(T) is a composite estimate of its basis limit in a vacuum, with ωB97M-V's solvation energy added: Hartree–Fock in quadruple zeta, MP2's correlation extrapolated from triple and quadruple zeta (both by PySCF), and Psi4's DLPNO-CCSD(T) less its local MP2 in triple zeta, with its normal cut-offs, but for a tight one on pairs and looser ones on triples. The bases are jun-cc-pV(n+d)Z for H, B to F and Al to Cl, cc-pwCVnZ for the d block, and aug-cc-pwCVnZ less its highest diffuse shell for the heavier p block, with core potentials from Cu on. The d block's outer cores and the heavier p block's d shells are correlated, and other cores are frozen. On 14 small reactions of ours, the local approximation was 0.014 eV (0.6% of their mean size) from canonical CCSD(T) on average, and at most 0.04 eV (3%), and bound every complex a little too weakly.", "water": "With outer waters, a water molecule's chemical potential is the step from (H₂O)₁₂ to (H₂O)₁₃, by the means of about 16 searches of each. Without them, it's that of one molecule in the continuum, at 55.34 mol/L.", "properties": "Charges, spins and Wiberg's bond orders are of ωB97M-V's orbitals in SMD, in intrinsic atomic orbitals that are built on the free atoms' Hartree–Fock orbitals. The frontier levels are that calculation's too, where the lowest empty one is often a diffuse state, and the dipole is about the centre of mass.", "tests": "Of 464 species that were searched again with twice the starts, 13 came out over 14 kJ/mol lower with outer waters, which is 2.5 powers of ten in a constant, and 13 as much higher. The largest fall was 25 kJ/mol. Of 925 searches of outer waters on ions that had several, 1 ended over 25 kJ/mol above their middle one, or the lower of two. Such a stray is left out, but wouldn't be noticed in a complex with a ligand, which nearly always has only one. In 189 reactions with no outer waters, ωB97M-V/def2-QZVPPD was 2.9 kJ/mol from the main method on average (4.2% of their free energies' mean size). In 189 reactions with no outer waters, ωB97M-V by Psi4 was 0.9 kJ/mol from the main method on average (1.3% of their free energies' mean size).", "runs": "The runs below include those on rival forms, whose warnings needn't apply to the forms that are used."}, "results": [{"model": "with 12 outer waters", "equation": "[Sn(NH₃)(H₂O)₄]²⁺ + NH₃ ⇌ [Sn(NH₃)₂(H₂O)₂]²⁺ + 2 H₂O", "known_error": "Against 553 binding constants that were measured, or follow from measured constants, ωB97M-V's values with 12 outer waters were 2.5 powers of ten off on average (50% of their mean size), with a mean error of +1.8. The other methods' average misses were: PBE0-D3(BJ) 3.3, r²SCAN-D4 2.9, CCSD(T) 2.5 (on 131). Between like-charged cases that differ only in the ion or the ligand, the 2741 changes were off by 67% of their measured mean size, and 92% of the 1754 of a power of ten or more had the right sign. Within one oxidation state, the 2708 changes were off by 67% of their measured mean size, and 92% of the 1736 of a power of ten or more had the right sign. The check of ωB97M-V, whose marks were 2 powers of ten, 50% and 85%, was missed. For the 270 with a ligand that we class, like this one, as binding by one donor, the mean error was +0.3, with a standard deviation of 1.9. For the 78 with this case's charges, the mean error was +2.4, with a standard deviation of 1.8. For the 15 with this ion, the mean error was +0.1, with a standard deviation of 3.9. For the 23 with this ligand, the mean error was +1.3, with a standard deviation of 1.1.", "scatter": "Independent searches of one solute's outer waters scatter by about 6 kJ/mol, which here is a standard deviation of about 1.5 in the value.", "log₁₀ K of binding": {"ωB97M-V": 4.3, "PBE0-D3(BJ)": 3.5, "r²SCAN-D4": 3.3, "CCSD(T)": 5.3}, "agreement": "The 4 methods agree in sign, and span 2.0, or 47% of ωB97M-V's value. They share the structures and the model of the water, whose errors aren't in that spread."}, {"model": "with no outer waters", "equation": "[Sn(NH₃)(H₂O)₄]²⁺ + NH₃ ⇌ [Sn(NH₃)₂(H₂O)₂]²⁺ + 2 H₂O", "known_error": "Against 553 binding constants that were measured, or follow from measured constants, ωB97M-V's values with no outer waters were 9.3 powers of ten off on average (185% of their mean size), with a mean error of +9.3. The other methods' average misses were: PBE0-D3(BJ) 10.0, r²SCAN-D4 10.1, LC-ωPBE-D3(BJ) 10.4, CCSD(T) 9.1 (on 188). Between like-charged cases that differ only in the ion or the ligand, the 2741 changes were off by 121% of their measured mean size, and 93% of the 1754 of a power of ten or more had the right sign. Within one oxidation state, the 2708 changes were off by 120% of their measured mean size, and 93% of the 1736 of a power of ten or more had the right sign. The check of ωB97M-V, whose marks were 2 powers of ten, 50% and 85%, was missed. For the 270 with a ligand that we class, like this one, as binding by one donor, the mean error was +6.9, with a standard deviation of 5.1. For the 78 with this case's charges, the mean error was +4.3, with a standard deviation of 3.5. For the 15 with this ion, the mean error was +10.8, with a standard deviation of 7.8. For the 23 with this ligand, the mean error was +3.0, with a standard deviation of 1.5.", "log₁₀ K of binding": {"ωB97M-V": 6.5, "PBE0-D3(BJ)": 7.3, "r²SCAN-D4": 6.6, "LC-ωPBE-D3(BJ)": 8.0, "CCSD(T)": 7.4}, "agreement": "The 5 methods agree in sign, and span 1.5, or 23% of ωB97M-V's value. They share the structures and the model of the water, whose errors aren't in that spread.", "in_another_continuum": {"ωB97M-V in C-PCM": 5.4}}], "free_energy's_parts_kJ_per_mol": {"ωB97M-V energy in a vacuum": 39.7, "ωB97M-V SMD solvation": -65.6, "B3LYP-D4 nuclear motion, with spin and symmetry": -10.9, "total with no outer waters": -36.8, "ωB97M-V change to the model with outer waters": 12.5, "total with 12 outer waters": -24.3}, "species": [{"species": "[Sn(NH₃)(H₂O)₄]²⁺", "spin": "singlet", "coordination_number": 5, "shape": "irregular, and nearest to square pyramidal", "bonds_to_the_centre": [{"donor": "NH₃", "B3LYP-D4_lengths_Å": [2.301], "ωB97M-V_bond_orders": [0.48]}, {"donor": "H₂O", "B3LYP-D4_lengths_Å": [2.45, 2.45, 2.6, 2.607], "ωB97M-V_bond_orders": [0.27, 0.27, 0.2, 0.2]}], "ωB97M-V_charges_e": {"Sn": 1.2, "NH₃": 0.28, "H₂O, on average": 0.13}, "most_positive_proton": {"on": "O", "ωB97M-V_charge_e": 0.435, "B3LYP-D4_bond_length_Å": 0.973}, "ωB97M-V_levels_eV": {"highest filled": -9.961, "lowest empty": 0.548}, "ωB97M-V_dipole_D": 5.09, "ωB97M-V_SMD_solvation_energy_kJ_per_mol": -888.0, "CCSD_T1_diagnostic": 0.0115, "B3LYP-D4_zero_point_energy_kJ_per_mol": 351.4, "symmetry_number": 4, "searched": {"relaxations by the learned potential": 264, "constitutions ranked by DFT": 10, "forms that DFT began to relax": 6}, "other_forms": [{"form": "[Sn(NH₃)(H₂O)₅]²⁺", "spin": "singlet", "shape": "pentagonal pyramidal", "donors": {"NH₃": 1, "H₂O": 5}, "free_energy_above_it_with_no_outer_waters_kJ_per_mol": {"ωB97M-V": 3.9, "PBE0-D3(BJ)": 6.2, "r²SCAN-D4": 2.6, "LC-ωPBE-D3(BJ)": 7.6}}, {"form": "[Sn(NH₃)(H₂O)₃]²⁺", "spin": "singlet", "shape": "seesaw", "donors": {"NH₃": 1, "H₂O": 3}, "free_energy_above_it_with_no_outer_waters_kJ_per_mol": {"ωB97M-V": -2.7, "PBE0-D3(BJ)": -2.3, "r²SCAN-D4": -0.5, "LC-ωPBE-D3(BJ)": -5.7}}], "forms_compared_with_outer_waters": {"about": "Each is from its own search, and as DFT left it. Their free energies are by ωB97M-V and B3LYP-D4's vibrations, since the learned potential's were in doubt here.", "forms": [{"form": "[Sn(NH₃)(H₂O)₄]²⁺", "spin": "singlet", "shape": "square pyramidal", "donors": {"NH₃": 1, "H₂O": 4}, "free_energy_kJ_per_mol": 0}, {"form": "[Sn(NH₃)(H₂O)₅]²⁺", "spin": "singlet", "shape": "pentagonal pyramidal", "donors": {"NH₃": 1, "H₂O": 5}, "free_energy_kJ_per_mol": 12}]}, "its_clusters_with_outer_waters": [{"hydrogen_bonds_given_to_the_outer_waters": 6, "hydrogen_bonds_taken_from_them": 2, "ωB97M-V_charge_on_them_e": 0.4, "B3LYP-D4_bonds_to_the_centre_Å": {"NH₃": [2.307], "H₂O": [2.323, 2.397, 2.621, 2.771]}, "ωB97M-V_chemical_potential_less_that_with_no_outer_waters_kJ_per_mol": -11.8}]}, {"species": "NH₃", "spin": "singlet", "most_positive_proton": {"on": "N", "ωB97M-V_charge_e": 0.304, "B3LYP-D4_bond_length_Å": 1.023}, "ωB97M-V_most_negative_donor's_charge_e": -0.91, "ωB97M-V_levels_eV": {"highest filled": -10.225, "lowest empty": 1.528}, "ωB97M-V_dipole_D": 2.06, "ωB97M-V_SMD_solvation_energy_kJ_per_mol": -13.8, "CCSD_T1_diagnostic": 0.0081, "B3LYP-D4_zero_point_energy_kJ_per_mol": 88.7, "symmetry_number": 3, "searched": {"relaxations by the learned potential": 88, "constitutions ranked by DFT": 1, "forms that DFT began to relax": 1}, "its_clusters_with_outer_waters": [{"hydrogen_bonds_given_to_the_outer_waters": 0, "hydrogen_bonds_taken_from_them": 1, "ωB97M-V_charge_on_them_e": -0.11, "ωB97M-V_chemical_potential_less_that_with_no_outer_waters_kJ_per_mol": 13.4}, {"hydrogen_bonds_given_to_the_outer_waters": 0, "hydrogen_bonds_taken_from_them": 1, "ωB97M-V_charge_on_them_e": -0.12, "ωB97M-V_chemical_potential_less_that_with_no_outer_waters_kJ_per_mol": 7.4}, {"hydrogen_bonds_given_to_the_outer_waters": 1, "hydrogen_bonds_taken_from_them": 1, "ωB97M-V_charge_on_them_e": -0.1, "ωB97M-V_chemical_potential_less_that_with_no_outer_waters_kJ_per_mol": 12.0}]}, {"species": "[Sn(NH₃)₂(H₂O)₂]²⁺", "spin": "singlet", "coordination_number": 4, "shape": "distorted seesaw", "bonds_to_the_centre": [{"donor": "NH₃", "B3LYP-D4_lengths_Å": [2.307, 2.311], "ωB97M-V_bond_orders": [0.48, 0.48]}, {"donor": "H₂O", "B3LYP-D4_lengths_Å": [2.481, 2.503], "ωB97M-V_bond_orders": [0.25, 0.24]}], "ωB97M-V_charges_e": {"Sn": 1.16, "NH₃, on average": 0.28, "H₂O, on average": 0.14}, "most_positive_proton": {"on": "O", "ωB97M-V_charge_e": 0.434, "B3LYP-D4_bond_length_Å": 0.972}, "ωB97M-V_levels_eV": {"highest filled": -9.95, "lowest empty": 0.578}, "ωB97M-V_dipole_D": 6.44, "ωB97M-V_SMD_solvation_energy_kJ_per_mol": -905.9, "CCSD_T1_diagnostic": 0.0115, "B3LYP-D4_zero_point_energy_kJ_per_mol": 326.9, "symmetry_number": 2, "searched": {"relaxations by the learned potential": 352, "constitutions ranked by DFT": 14, "forms that DFT began to relax": 13}, "other_forms": [{"form": "[Sn(NH₃)₂(H₂O)]²⁺", "spin": "singlet", "shape": "trigonal pyramidal", "donors": {"NH₃": 2, "H₂O": 1}, "free_energy_above_it_with_no_outer_waters_kJ_per_mol": {"ωB97M-V": 8.5, "PBE0-D3(BJ)": 7.8, "r²SCAN-D4": 10.7, "LC-ωPBE-D3(BJ)": 5.7}}], "B3LYP-D4_harmonic_wavenumbers_cm⁻¹": "26 66 80 92 102 131 138 154 166 192 204 337 347 430 447 525 559 617 636 647 672 1228 1244 1569 1574 1575 1576 1580 1583 3432 3435 3546 3546 3549 3549 3735 3737 3814 3814", "B3LYP-D4_atoms_Å": "Sn 0.000 0.000 0.000; N -1.149 -0.598 1.914; H -0.503 -0.898 2.651; H -1.793 -1.377 1.737; H -1.702 0.177 2.295; N -2.025 0.779 -0.784; H -2.213 0.413 -1.724; H -2.029 1.802 -0.850; H -2.820 0.509 -0.195; O -1.173 -2.096 -0.704; O -0.131 2.234 1.070; H -0.704 -2.895 -0.410; H -1.240 -2.187 -1.670; H -0.873 2.412 1.673; H 0.669 2.462 1.573", "its_clusters_with_outer_waters": [{"hydrogen_bonds_given_to_the_outer_waters": 6, "hydrogen_bonds_taken_from_them": 1, "ωB97M-V_charge_on_them_e": 0.38, "B3LYP-D4_bonds_to_the_centre_Å": {"NH₃": [2.289, 2.352], "H₂O": [2.464, 2.54]}, "ωB97M-V_chemical_potential_less_that_with_no_outer_waters_kJ_per_mol": -6.4}], "the_first_cluster's_B3LYP-D4_atoms_Å": "Sn 0.000 0.000 0.000; N 1.945 1.137 -0.404; H 2.579 0.601 -1.001; H 2.438 1.326 0.470; H 1.789 2.039 -0.868; N -1.127 1.732 -1.123; H -0.491 2.365 -1.616; H -1.748 1.324 -1.826; H -1.706 2.308 -0.500; O 0.214 1.824 1.755; O 2.345 -1.748 0.569; O 0.365 -0.535 -2.378; H 0.979 1.589 2.344; H -0.609 1.874 2.307; H 2.170 -2.472 1.187; H 3.091 -1.230 0.962; H 0.710 0.246 -2.880; H 1.108 -1.195 -2.395; O 0.253 4.251 0.506; H 0.354 3.397 1.000; H 0.684 4.922 1.056; O 2.424 1.108 3.154; H 3.138 0.734 2.585; H 2.843 1.833 3.643; O 3.858 0.190 -2.931; H 3.105 0.743 -3.233; H 3.451 -0.679 -2.705; O 2.909 -4.650 -3.134; H 2.245 -5.288 -2.830; H 3.759 -5.049 -2.888; O 2.545 -2.102 -2.130; H 2.547 -2.116 -1.142; H 2.679 -3.026 -2.441; O -2.471 3.856 0.746; H -3.067 4.616 0.669; H -1.557 4.212 0.656; O 4.205 4.435 -1.611; H 4.527 4.341 -0.700; H 4.786 3.861 -2.134; O 4.314 -0.101 1.511; H 5.065 -0.497 1.977; H 4.695 0.334 0.701; O 1.512 3.824 -1.935; H 2.458 4.061 -1.800; H 1.059 4.043 -1.088; O 5.295 1.056 -0.750; H 4.779 0.774 -1.548; H 5.167 2.015 -0.698; O -2.239 2.121 2.851; H -2.445 2.812 2.174; H -2.309 2.571 3.706; O 1.504 1.646 -3.591; H 1.276 1.904 -4.496; H 1.432 2.467 -3.043"}], "run_times": ["a search by a learned potential (OrbMol-v2, with a cheap continuum), with single points by B3LYP-D4 in C-PCM water in PySCF, 4 runs (3 to 20 atoms): 18 to 158 s each on 8 vCPUs (AMD EPYC, Intel Xeon).", "relaxation of the likeliest forms by B3LYP-D4 in C-PCM water, in PySCF, 3 runs (18 to 20 atoms): 89 to 375 s each on 8 vCPUs (AMD EPYC, Intel Xeon).", "a search by a learned potential (OrbMol-v2, with a cheap continuum), with single points and forces by B3LYP-D4 in C-PCM water in PySCF, 2 runs (18 to 20 atoms): 133 to 220 s each on 8 vCPUs (AMD EPYC, Intel Xeon).", "relaxation of the likeliest forms by B3LYP-D4 in C-PCM water, in PySCF, 2 runs (3 to 4 atoms): 17 to 23 s each on 4 vCPUs (AMD EPYC).", "vibrations by B3LYP-D4 in C-PCM water, in PySCF, 5 runs (3 to 15 atoms): 5 to 472 s each on 4 vCPUs (AMD EPYC, Intel Xeon).", "def2-TZVPD single points in PySCF, in four functionals in SMD water, and in ωB97M-V also in C-PCM and a vacuum, 10 runs (3 to 20 atoms): 11 to 441 s each on 4 vCPUs (AMD EPYC, Intel Xeon).", "vibrations by B3LYP-D4 in C-PCM water, in PySCF, 2 runs (17 to 20 atoms): 217 to 391 s each on 16 vCPUs (AMD EPYC).", "a search of outer waters by a learned potential (OrbMol-v2, with a cheap continuum), 7 runs (40 to 56 atoms): 514 to 1,120 s each on 32 vCPUs (AMD EPYC, Intel Xeon).", "relaxation with outer waters by B3LYP-D4 in C-PCM water, in PySCF, 7 runs (40 to 56 atoms): 252 to 1,403 s each on 16 vCPUs (AMD EPYC, Intel Xeon).", "def2-TZVPD single points in PySCF, in three functionals in SMD water, 4 runs (51 to 56 atoms): 810 to 1,225 s each on 16 vCPUs (AMD EPYC).", "vibrations with outer waters by B3LYP-D4 in C-PCM water, in PySCF, 9 runs (40 to 56 atoms): 763 to 3,293 s each on 32 vCPUs (AMD EPYC, Intel Xeon).", "def2-TZVPD single points in PySCF, in three functionals in SMD water, 3 runs (40 atoms): 663 to 699 s each on 8 vCPUs (AMD EPYC).", "a search for forms with more bound waters by a learned potential (OrbMol-v2, with a cheap continuum), with single points by B3LYP-D4 in C-PCM water in PySCF (18 atoms): 47 s on 8 vCPUs (AMD EPYC)."]}